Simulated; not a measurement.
{"formula": "Hf2ZnSb3", "space_group": "P-4m2", "property": "Mössbauer parameters", "of": {"nucleus": "121Sb"}, "method": {"name": "r²SCAN", "program": "dft", "known_error": "In our tests its isomer shifts missed 16 measured ones by 0.5 mm/s on average, and its quadrupole couplings missed 83 measured ones of various elements, three of them Sb's, by 10% in the median."}, "notes": ["The parameters are for atoms at rest. Velocities are for the γ ray of 37.13 keV. The coupling is eQVzz, for the ground level's tabulated quadrupole moment Q of −543 mb (Stone, IAEA, INDC(NDS)-0833, 2021). A site's number counts its element's sites in the structure's order.", "The isomer shift is against InSb, from the density at the nucleus by a straight line that is fitted to the measured shifts of 16 sites. In our tests that line put InSb itself at +0.47 mm/s, and not at zero. How well it ranks similar crystals hasn't been tested.", "Spin–orbit coupling is left out, which can move the gradients at and beside Hf and Sb. In our tests it moved some heavy elements' by next to nothing, and Bi's in Bi₂Se₃ by over half."], "structure": {"cell": {"a": 3.93, "c": 8.585}, "sites": [["Hf", "2g", 0, 0.5, 0.2653], ["Zn", "1a", 0, 0, 0], ["Sb", "1b", 0.5, 0.5, 0], ["Sb", "2g", 0, 0.5, 0.6244]], "relaxed_in": "r²SCAN", "starting_structure": "a calculated one, made by putting other elements into a structure from the Materials Project or the Crystallography Open Database and relaxing it with the learned potential PET-OMat"}, "values": {"sites": {"Sb1": {"isomer_shift_mm_per_s": 1.11, "quadrupole_coupling_mm_per_s": 7.1, "Vzz_1e21_V_per_m2": -16.2, "asymmetry": 0, "Vzz_axis": "along c"}, "Sb2": {"isomer_shift_mm_per_s": 0.6, "quadrupole_coupling_mm_per_s": -4.57, "Vzz_1e21_V_per_m2": 10.4, "asymmetry": 0.53, "Vzz_axis": "along c (towards a neighbouring Hf)"}}, "mean_isomer_shift_mm_per_s": 0.77}, "ground_state": {"method": "r²SCAN", "program": "dft", "energy_above_hull_meV_per_atom": 0, "magnetic_order": "none"}, "notes_on_the_results": {"notes": ["By Löwdin's projections, Sb1's valence shell holds 1.62 s and 3.87 p electrons, of which the p orbital along the axis of Vzz holds 1.30 electrons, and the two across it 1.28 each on average; Sb2's valence shell holds 1.58 s and 3.59 p electrons, of which the p orbital along the axis of Vzz holds 1.16 electrons, and the two across it 1.21 each on average. These counts move charge from anions to cations, so they compare only between sites with like neighbours, and to about 0.03 electron. In our tests an imbalance of under 0.2 electron followed the gradient poorly. In a few test crystals an s electron was worth about −19 mm/s of shift, and a p electron +1."]}, "run_times": {"this_property": ["r²SCAN single point with electric field gradients (6 atoms, 3,072 k-points): 20 s on 16 vCPUs (AMD EPYC).", "r²SCAN single point with electric field gradients (6 atoms, 1,440 k-points): 34 s on 4 vCPUs (AMD EPYC).", "r²SCAN single point (6 atoms, 648 k-points): 28 s on 4 vCPUs (AMD EPYC).", "Together these used 9.5 vCPU-minutes."]}}